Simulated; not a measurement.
{"step": "Al(CH3)3I* → Al(CH3)3* + I*", "face": "η₂-CuAl(001)", "about": "Part of a network of reactions for the thermal atomic layer deposition of CuAl on itself. The slab was cut from the crystal at rev-vdW-DF2's lattice (a = 12.064, b = 4.085, c = 6.914 Å), and is 11.3 Å thick, with its lowest 70% of atoms held and Al and Cu outermost. That cell is monoclinic, with β = 124.9°. In rev-vdW-DF2 it had the lowest surface energy of 43 endings of 6 low-index faces that aren't polar, each in its smallest cell, at chemical potentials midway between those of the film's equilibria with its two neighbouring solids. In rev-vdW-DF2's tests of this slab with Cl, CO and an adatom, a finer k-mesh than the energies' moved an energy of adsorption by up to 0.02 eV (1.6%), a wider cell (where the site was the same) by 0.01 eV (1.1%), and more held layers by 0.05 eV (3.6%), where the percentages are of those energies' mean size. The film is taken to be this form of the crystal, though it may grow in another, or be amorphous.", "method": "Plane-wave PAW DFT in our DFT code. rev-vdW-DF2 made the structures and vibrations, from starts that learned potentials proposed, and r²SCAN+rVV10, optB88-vdW and RPBE are single points on those structures. optB88-vdW is close kin to rev-vdW-DF2, so their agreement shows little, and RPBE has no dispersion, so it binds large fragments too weakly. A star marks what is adsorbed. Each fragment is alone in its cell on a clean face, where a film that grows is crowded and rough. Energies are electronic, with no zero-point energy unless they say so. The slab is Al60Cu55, with its lowest 80 atoms held, in a cell of 1.23 nm² by 30 Å, with a dipole correction. Its k-mesh is 2×2 shifted for structures and 3×3 shifted for energies, which are extrapolated from a Gaussian smearing of 0.2 eV. Each energy had a search for lower electronic states. rev-vdW-DF2's also tested for a magnet, and the other methods have spin only where it found one. Wavenumbers are with the slab held still, so by the reduced mass the stretch of a bond to one of its atoms is too low, by up to about half where that atom is much the lighter. Reactants and products are each at their lowest found, and apart, from runs that aren't among those timed here. For a metal complex that any cycle doses, a whole silane, H2, O2, O3 and N2O, that is only among the forms in which it lands from the gas. Atoms count as bonded within 1.22 times the sum of their covalent radii plus 0.1 Å, and hollows of different stacking aren't told apart.", "search": "The learned potential PET-MAD began 18 scans and 40 guesses with the bonds half made, and refined the lowest, which it also tried at 24 other places. Another learned potential climbed from 32 copies of the lowest tops. DFT tried 4 of the lowest paths, and a lower one may exist. Moves between sites and conformers are taken to be faster than the step. One calculator jumped between all these structures, which is the likely cause of any warning on its trajectory's energy.", "known_errors": ["Against 15 barriers of small molecules on Ru, Rh, Ir and NiAl, derived from measurements (three are those of functionals that match molecular beams, one of them RPBE), the mean absolute error was 0.41 eV (46% of the mean size) in rev-vdW-DF2, 0.50 (55%) in r²SCAN+rVV10, 0.35 (39%) in optB88-vdW and 0.16 (18%) in RPBE. On average rev-vdW-DF2 put the 7 from the gas 0.56 eV (77%) too low, the 5 splittings on the surface 0.29 eV (31%) too low and the 3 recombinations 0.28 eV (22%) too high. In rev-vdW-DF2, 29 differences between them of over 0.2 eV (0.87 on average) were 58% off, and 86% had the right sign. So rev-vdW-DF2 missed our pass mark (0.2 eV and 25%, with differences under 50% off and 85% right in sign). RPBE met it. Trends between faces are barely tested. No measured case had a halogen, a precursor or a large ligand, or was on Mo or a silicide.", "In all 26 whole reactions that were checked against tabulated enthalpies (of metal halides, carbonyls and RuO₄), all four methods put the way from the gaseous precursor to the film too far uphill, by a mean 1.6 to 1.9 eV a molecule (47% to 57% of the mean size). Their spread doesn't show this error, and how it's shared among the steps is unknown.", "A random 162 steps were searched again on PET-MAD alone, about three times as hard and from another seed. In rev-vdW-DF2 its top was over 0.1 eV lower (about 14% of a typical barrier) in 24, and that much higher in 11. Only 10 of the lower ones were converged saddles that lead to the products, and those were at most 0.5 eV lower.", "As a test of the program alone, VASP made r²SCAN+rVV10 single points on the same structures for 1099 steps of smaller fragments without spin. Its barriers differed from our DFT code's by a mean 0.004 eV (0.6% of their mean size), and by at most 0.03."], "outcome": "On the lowest proposed path DFT couldn't converge this step's saddle, so the barrier is only an estimate, which may be too high or too low. The top is no stationary point: DFT relaxed it with its reacting coordinates held where PET-MAD's path was highest, and with springs on any other bond within the adsorbate that was about to part. ", "reaction_energy_eV": {"rev-vdW-DF2": -0.44, "r²SCAN+rVV10": -0.52, "optB88-vdW": -0.38, "RPBE": -0.25, "range": "0.27 eV, 68% of their mean size (0.14 eV without RPBE)", "signs": "agree"}, "in_rev-vdW-DF2": {"apart": {"Al(CH3)3I*": "C to 1 Al; I to 1 Al", "Al(CH3)3*": "Al to 2 Al and 1 Cu; C to 1 Al (×2)", "I*": "I to 2 Al"}, "at_the_top": {"bonds_to_the_slab_Å": {"I14–Al(s)": [2.61]}, "own_bonds_Å": {"Al1–C2": 1.99, "Al1–C6": 1.96, "Al1–C10": 1.98}, "bader_charge_e": -0.8, "bader_charges_e": {"Al1": 2.24, "C2": -0.72, "C6": -0.73, "C10": -0.73, "I14": -0.71}, "work_function_eV": {"clean": 4.09, "with_it": 4.41}, "largest_move_of_a_slab_atom_Å": 0.22, "wavenumbers_cm-1": "34i 20 27 30 52 61 86 88 106 121 131 139 163 171 188 500 515 554 572 607 636 672 716 730 1133 1155 1183 1389 1392 1396 1398 1400 1407 2877 2888 2930 2950 2956 2980 2982 2994 3023", "structure_Å": "Al1 0.00 0.00 3.64; C2 1.10 -1.49 2.92; H3 1.25 -2.26 3.71; H4 2.11 -1.17 2.62; H5 0.61 -2.01 2.08; C6 0.69 0.88 5.25; H7 1.72 1.25 5.09; H8 0.74 0.16 6.09; H9 0.08 1.73 5.57; C10 -1.89 0.12 3.06; H11 -2.12 -0.58 2.24; H12 -2.57 -0.15 3.89; H13 -2.16 1.14 2.75; I14 0.40 3.55 2.67; Al(s) -0.32 3.07 0.21"}}, "run_times": ["a search for a fragment's poses with the learned potential PET-MAD (129 atoms): 996 s on 16 vCPUs (AMD EPYC).", "a search for a step's saddles with the learned potential PET-MAD (129 atoms): 2,821 s on 16 vCPUs (AMD EPYC).", "rev-vdW-DF2 search for a saddle and its ends in our DFT code, with the learned potential PET-MAD choosing the steps (129 atoms): 2,429 s on 16 vCPUs (AMD EPYC).", "rev-vdW-DF2 relaxation of a slab in our DFT code (115 atoms): 109 s on 16 vCPUs (Intel Xeon).", "rev-vdW-DF2 single point on a slab in our DFT code, with a search for lower electronic states, 3 runs (115 to 129 atoms): 36 to 1,200 s each on 16 vCPUs (AMD EPYC, Intel Xeon).", "r²SCAN+rVV10 single point on a slab in our DFT code, with a search for lower electronic states, 2 runs (115 to 129 atoms): 228 to 362 s each on 16 vCPUs (AMD EPYC, Intel Xeon).", "optB88-vdW single point on a slab in our DFT code, with a search for lower electronic states, 2 runs (115 to 129 atoms): 135 to 243 s each on 16 vCPUs (Intel Xeon).", "RPBE single point on a slab in our DFT code, with a search for lower electronic states, 2 runs (115 to 129 atoms): 85 to 106 s each on 16 vCPUs (AMD EPYC, Intel Xeon).", "searches for saddles and their ends with a learned potential, and not DFT (129 atoms): 16 s on one shared H100.", "rev-vdW-DF2 force constants of an adsorbate by finite differences in our DFT code, 3 runs (129 atoms): 993 to 2,658 s each on 16 vCPUs (AMD EPYC, Intel Xeon)."]}